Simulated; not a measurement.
{"step": "CH3C(CH3)NC(CH3)NCH(CH2)CH2* → CH3C(CH2)NC(CH3)NCH(CH2)CH2* + H*", "face": "NiAl(100)", "about": "Part of a network of reactions for the thermal atomic layer deposition of NiAl on itself. The slab was cut from the crystal at rev-vdW-DF2's lattice (a = 2.881 Å), and is 8.6 Å thick, with its lowest 57% of atoms held and Al outermost. In rev-vdW-DF2 its surface energy is 26% above that of the lowest face that was tried, (110), at chemical potentials midway between those of the film's equilibria with its two neighbouring solids. In rev-vdW-DF2's tests of this slab with Cl, CO and an adatom, a finer k-mesh than the energies' moved an energy of adsorption by up to 0.02 eV (1.4%), a wider cell (where the site was the same) by 0.007 eV (0.4%), and more held layers by 0.03 eV (1.9%), where the percentages are of those energies' mean size.", "method": "Plane-wave PAW DFT in our DFT code. rev-vdW-DF2 made the structures and vibrations, from starts that learned potentials proposed, and r²SCAN+rVV10, optB88-vdW and RPBE are single points on those structures. optB88-vdW is close kin to rev-vdW-DF2, so their agreement shows little, and RPBE has no dispersion, so it binds large fragments too weakly. A star marks what is adsorbed. Each fragment is alone in its cell on a clean face, where a film that grows is crowded and rough. Energies are electronic, with no zero-point energy unless they say so. The slab is Al72Ni54, with its lowest 72 atoms held, in a cell of 1.49 nm² by 27.5 Å, with a dipole correction. Its k-mesh is 2×2 shifted for structures and 3×3 shifted for energies, which are extrapolated from a Gaussian smearing of 0.2 eV. Each energy had a search for lower electronic states. rev-vdW-DF2's also tested for a magnet, and the other methods have spin only where it found one. Wavenumbers are with the slab held still, so by the reduced mass the stretch of a bond to one of its atoms is too low, by up to about half where that atom is much the lighter. Reactants and products are each at their lowest found, and apart, from runs that aren't among those timed here. Atoms count as bonded within 1.22 times the sum of their covalent radii plus 0.1 Å, and hollows of different stacking aren't told apart.", "search": "The learned potential PET-MAD began 18 scans and 40 guesses with the bonds half made, and refined the lowest, which it also tried at 24 other places. Another learned potential climbed from 32 copies of the lowest tops. DFT tried 4 of the lowest paths, and a lower one may exist. Moves between sites and conformers are taken to be faster than the step. One calculator jumped between all these structures, which is the likely cause of any warning on its trajectory's energy.", "known_errors": ["Against 15 barriers of small molecules on Ru, Rh, Ir and NiAl, derived from measurements (three are those of functionals that match molecular beams, one of them RPBE), the mean absolute error was 0.41 eV (46% of the mean size) in rev-vdW-DF2, 0.50 (55%) in r²SCAN+rVV10, 0.35 (39%) in optB88-vdW and 0.16 (18%) in RPBE. On average rev-vdW-DF2 put the 7 from the gas 0.56 eV (77%) too low, the 5 splittings on the surface 0.29 eV (31%) too low and the 3 recombinations 0.28 eV (22%) too high. In rev-vdW-DF2, 29 differences between them of over 0.2 eV (0.87 on average) were 58% off, and 86% had the right sign. So rev-vdW-DF2 missed our pass mark (0.2 eV and 25%, with differences under 50% off and 85% right in sign). RPBE met it. Trends between faces are barely tested. No measured case had a halogen, a precursor or a large ligand, or was on Mo or a silicide.", "A random 162 steps were searched again on PET-MAD alone, about three times as hard and from another seed. In rev-vdW-DF2 its top was over 0.1 eV lower (about 14% of a typical barrier) in 24, and that much higher in 11. Only 10 of the lower ones were converged saddles that lead to the products, and those were at most 0.5 eV lower.", "As a test of the program alone, VASP made r²SCAN+rVV10 single points on the same structures for 1099 steps of smaller fragments without spin. Its barriers differed from our DFT code's by a mean 0.004 eV (0.6% of their mean size), and by at most 0.03."], "outcome": "The top is a saddle that was converged on DFT's forces, with a negative curvature along its mode. DFT relaxations from its two sides gave the structures before and after it. Those could stop at 0.05 eV/Å, so either may be a shelf and no true minimum.", "top_above_the_reactants_eV": {"rev-vdW-DF2": 1.21, "r²SCAN+rVV10": 1.32, "optB88-vdW": 1.23, "RPBE": 1.16, "range": "0.16 eV, 13% of their mean size (0.11 eV without RPBE)"}, "reaction_energy_eV": {"rev-vdW-DF2": -0.29, "r²SCAN+rVV10": -0.33, "optB88-vdW": -0.34, "RPBE": -0.17, "range": "0.17 eV, 60% of their mean size (0.05 eV without RPBE)", "signs": "agree"}, "rates": {"about": "By transition-state theory, at kT/h over the highest in free energy of the top and the two sides, with no tunnelling, diffusion or count of equivalent paths. Where two fragments meet, a constant is per site, and is to be multiplied by both coverages. The adsorbate's atoms vibrate harmonically on a rigid slab, with imaginary modes and those under 50 cm⁻¹ raised to that, which understates the entropy of what is loosely bound.", "°C": [200, 300, 400], "forward": {"rev-vdW-DF2_zero_point_change_to_the_top_eV": -0.17, "rev-vdW-DF2_prefactor_over_the_top_at_300_°C_per_s": "1.3e+13", "log10_rate_constant_per_s": {"rev-vdW-DF2": [1.9, 4.0, 5.4], "r²SCAN+rVV10": [0.8, 3.0, 4.6], "optB88-vdW": [1.7, 3.8, 5.2], "RPBE": [2.5, 4.4, 5.8], "range": [1.7, 1.4, 1.2], "range_without_RPBE": [1.1, 1.0, 0.8]}}, "backward": {"rev-vdW-DF2_zero_point_change_to_the_top_eV": -0.02, "rev-vdW-DF2_prefactor_over_the_top_at_300_°C_per_s": "1.5e+13", "log10_rate_constant_per_s": {"rev-vdW-DF2": [-2.7, 0.1, 2.0], "r²SCAN+rVV10": [-4.3, -1.2, 1.0], "optB88-vdW": [-3.5, -0.6, 1.5], "RPBE": [-0.9, 1.6, 3.3], "range": [3.4, 2.8, 2.3], "range_without_RPBE": [1.6, 1.3, 1.0]}}}, "in_rev-vdW-DF2": {"apart": {"CH3C(CH3)NC(CH3)NCH(CH2)CH2*": "C to 1 Al (×3); N to 1 Al (×2)", "CH3C(CH2)NC(CH3)NCH(CH2)CH2*": "C to 1 Al (×4); N to 1 Al (×2)", "H*": "H to 1 Al"}, "along_the_path": {"before": {"eV_against_the_top_on_the_structures_mesh": -0.94, "parting_C21–H24_Å": 1.1, "bonded": "C to 1 Al (×3); N to 1 Al (×2)"}, "top": {"eV_against_the_top_on_the_structures_mesh": 0.0, "parting_C21–H24_Å": 1.45, "bonded": "C to 1 Al (×2); N to 1 Al (×2); H to 1 Al"}, "after": {"eV_against_the_top_on_the_structures_mesh": -0.94, "parting_C21–H24_Å": 3.01, "bonded": "C to 1 Al (×3); N to 1 Al (×2); H to 1 Al"}}, "at_the_top": {"bonds_to_the_slab_Å": {"C1–Al(s)": [2.05], "C6–Al(s)": [2.05], "N9–Al(s)": [1.92], "N15–Al(s)": [1.9], "H24–Al(s)": [1.81]}, "own_bonds_Å": {"C1–C4": 1.55, "C4–C6": 1.55, "C4–N9": 1.49, "N9–C10": 1.34, "C10–C11": 1.51, "C10–N15": 1.35, "N15–C16": 1.45, "C16–C17": 1.5, "C16–C21": 1.41}, "bader_charge_e": -2.92, "bader_charges_e": {"C1": -0.63, "C4": 0.33, "C6": -0.65, "N9": -1.37, "C10": 1.0, "C11": 0.01, "N15": -1.4, "C16": 0.2, "C17": 0.02, "C21": -0.03}, "work_function_eV": {"clean": 4.24, "with_it": 3.59}, "largest_move_of_a_slab_atom_Å": 0.24, "wavenumbers_cm-1": "961i 70 98 110 139 157 172 186 197 222 258 268 304 319 370 399 413 424 449 476 490 529 567 606 626 630 672 818 855 864 880 920 956 969 1002 1003 1013 1029 1038 1106 1122 1130 1170 1227 1253 1258 1306 1339 1349 1367 1368 1373 1383 1398 1412 1426 1443 1457 1483 2868 2875 2890 2897 2919 2926 2937 2954 2968 2996 3017 3045 3061", "structure_Å": "C1 0.00 0.00 2.10; H2 -1.04 0.19 2.43; H3 0.35 -0.87 2.70; C4 0.89 1.22 2.47; H5 1.02 1.22 3.57; C6 0.33 2.61 2.11; H7 0.98 3.37 2.59; H8 -0.65 2.71 2.60; N9 2.23 0.97 1.85; C10 3.15 0.27 2.52; C11 3.16 0.25 4.03; H12 2.88 1.23 4.43; H13 4.17 -0.01 4.38; H14 2.46 -0.50 4.42; N15 4.11 -0.41 1.85; C16 5.15 -1.18 2.50; C17 4.74 -2.48 3.12; H18 5.61 -3.10 3.37; H19 4.16 -2.33 4.06; H20 4.08 -3.08 2.46; C21 6.40 -0.59 2.75; H22 7.03 -1.08 3.50; H23 6.44 0.51 2.78; H24 7.40 -0.65 1.70; Al(s) 0.02 -0.60 0.15; Al(s) 0.09 3.23 0.17; Al(s) 2.16 1.31 -0.04; Al(s) 4.13 -0.68 -0.04; Al(s) 8.17 -0.63 0.06"}}, "notes": ["Whatever has over nine atoms other than H is in a wider cell than the rest. Each energy is taken against its own cell's clean slab."], "run_times": ["a search for a fragment's poses with the learned potential PET-MAD (150 atoms): 1,595 s on 16 vCPUs (AMD EPYC).", "a search for a step's saddles with the learned potential PET-MAD (150 atoms): 1,616 s on 16 vCPUs (Intel Xeon).", "rev-vdW-DF2 search for a saddle and its ends in our DFT code, with the learned potential PET-MAD choosing the steps, 2 runs (150 atoms): 1,952 to 3,155 s each on 16 vCPUs (AMD EPYC, Intel Xeon).", "rev-vdW-DF2 relaxation of a slab in our DFT code (126 atoms): 69 s on 16 vCPUs (Intel Xeon).", "rev-vdW-DF2 single point on a slab in our DFT code, with a search for lower electronic states, 3 runs (126 to 150 atoms): 41 to 909 s each on 16 vCPUs (AMD EPYC, Intel Xeon).", "r²SCAN+rVV10 single point on a slab in our DFT code, with a search for lower electronic states, 2 runs (126 to 150 atoms): 311 to 350 s each on 16 vCPUs (Intel Xeon).", "optB88-vdW single point on a slab in our DFT code, with a search for lower electronic states, 2 runs (126 to 150 atoms): 132 to 259 s each on 16 vCPUs (AMD EPYC, Intel Xeon).", "RPBE single point on a slab in our DFT code, with a search for lower electronic states, 2 runs (126 to 150 atoms): 134 to 196 s each on 16 vCPUs (Intel Xeon).", "searches for saddles and their ends with a learned potential, and not DFT (150 atoms): 30 s on one shared H100.", "rev-vdW-DF2 force constants of an adsorbate by finite differences in our DFT code, 4 runs (150 atoms): 1,257 to 4,378 s each on 16 vCPUs (AMD EPYC, Intel Xeon)."]}